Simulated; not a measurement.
{"formula": "Bi2SnO5", "space_group": "Pnma", "property": "infrared spectrum", "method": {"name": "r²SCAN, from the harmonic vibrations at Γ and the Born charges", "program": "dft", "known_error": "In our tests of r²SCAN on 200 measured infrared and Raman lines of 41 crystals, half of the frequencies were within 1.6% and nine in ten within 7%, soft ones worst, but no intensity was compared with a measurement."}, "notes": ["By symmetry, the optical modes are 16Ag + 8B1g + 16B2g + 8B3g, seen in Raman spectra alone; 15B1u + 7B2u + 15B3u, seen in infrared spectra alone; and 8Au, seen in neither.", "Only a few kinds of bond are examined in naming a mode's motion, so it may also stretch others.", "The lines are at their harmonic, transverse frequencies, and a negative one is imaginary. Stability away from Γ wasn't calculated. Intensities are areas, averaged over directions and for a mole of the formula as it's written. A relative one has the largest as 100, and is null where symmetry forbids the line. Brackets give the direction of the field that is absorbed. Only the main shares of the kinetic energy are given.", "The values leave out spin–orbit coupling.", "The remaining notes are on the crystal's structure and ground state.", "The gap in r²SCAN is typically 20 to 30% too narrow, by our tests.", "With spin–orbit coupling a gap in r²SCAN is usually too narrow, so it needn't be nearer the real one than the gap without."], "caution": "Some of these results are doubtful; see the notes after them.", "structure": {"cell": {"a": 8.05, "b": 3.823, "c": 15.898}, "sites": [["Bi", "4c", 0.1333, 0.25, 0.079], ["Bi", "4c", 0.1758, 0.25, 0.7461], ["Sn", "4c", 0.0968, 0.25, 0.4261], ["O", "4c", 0.226, 0.25, 0.3159], ["O", "4c", 0.308, 0.25, 0.4972], ["O", "4c", 0.3749, 0.25, 0.1429], ["O", "4c", 0.3989, 0.25, 0.6717], ["O", "4c", 0.4351, 0.25, 0.9577]], "relaxed_in": "r²SCAN", "starting_structure": "a calculated one from the Alexandria database"}, "values": {"infrared_active_lines": 37, "strongest_line_cm-1": null, "as_calculated_for_the_unstable_structure": {"strongest_line_cm-1": null, "its_intensity_km_per_mol": null, "total_intensity_km_per_mol": 7809, "highest_polar_longitudinal_frequency_cm-1": 762, "lines": [{"frequency_cm-1": -74, "symmetry": "B2u (∥ b)", "relative_intensity": 100, "raman_active": false, "kinetic_energy": "Bi 52%, O 30%, Sn 19%"}, {"frequency_cm-1": -70, "symmetry": "B1g", "relative_intensity": null, "raman_active": true, "kinetic_energy": "Bi 78%, O 22%"}, {"frequency_cm-1": -67, "symmetry": "Au", "relative_intensity": null, "raman_active": false, "kinetic_energy": "Bi 69%, O 24%"}, {"frequency_cm-1": -59, "symmetry": "B3g", "relative_intensity": null, "raman_active": true, "kinetic_energy": "Bi 85%"}, {"frequency_cm-1": -28, "symmetry": "B2u (∥ b)", "relative_intensity": 27, "raman_active": false, "kinetic_energy": "Bi 73%, Sn 16%"}, {"frequency_cm-1": -22, "symmetry": "B3g", "relative_intensity": null, "raman_active": true, "kinetic_energy": "Bi 99%"}, {"frequency_cm-1": -22, "symmetry": "Au", "relative_intensity": null, "raman_active": false, "kinetic_energy": "Bi 99%"}, {"frequency_cm-1": -21, "symmetry": "B1g", "relative_intensity": null, "raman_active": true, "kinetic_energy": "Bi 99%"}, {"frequency_cm-1": 40, "symmetry": "B1u (∥ c)", "relative_intensity": 0, "raman_active": false, "kinetic_energy": "Bi 63%, Sn 23%"}, {"frequency_cm-1": 41, "symmetry": "Ag", "relative_intensity": null, "raman_active": true, "kinetic_energy": "Bi 82%"}, {"frequency_cm-1": 56, "symmetry": "Au", "relative_intensity": null, "raman_active": false, "kinetic_energy": "Sn 38%, O 35%, Bi 28%"}, {"frequency_cm-1": 58, "symmetry": "B2g", "relative_intensity": null, "raman_active": true, "kinetic_energy": "Bi 89%"}, {"frequency_cm-1": 58, "symmetry": "B3u (∥ a)", "relative_intensity": 0, "raman_active": false, "kinetic_energy": "Bi 89%"}, {"frequency_cm-1": 65, "symmetry": "Ag", "relative_intensity": null, "raman_active": true, "kinetic_energy": "Bi 94%"}, {"frequency_cm-1": 68, "symmetry": "B3u (∥ a)", "relative_intensity": 0, "raman_active": false, "kinetic_energy": "Bi 84%"}, {"frequency_cm-1": 69, "symmetry": "Ag", "relative_intensity": null, "raman_active": true, "kinetic_energy": "Bi 83%"}, {"frequency_cm-1": 73, "symmetry": "B1u (∥ c)", "relative_intensity": 1, "raman_active": false, "kinetic_energy": "Bi 68%, Sn 17%"}, {"frequency_cm-1": 75, "symmetry": "B2g", "relative_intensity": null, "raman_active": true, "kinetic_energy": "Bi 87%"}, {"frequency_cm-1": 102, "symmetry": "B2g", "relative_intensity": null, "raman_active": true, "kinetic_energy": "Bi 90%"}, {"frequency_cm-1": 104, "symmetry": "B3u (∥ a)", "relative_intensity": 3, "raman_active": false, "kinetic_energy": "Bi 57%, O 25%, Sn 19%"}, {"frequency_cm-1": 114, "symmetry": "B1u (∥ c)", "relative_intensity": 11, "raman_active": false, "kinetic_energy": "O 42%, Bi 40%, Sn 18%"}, {"frequency_cm-1": 114, "symmetry": "B3u (∥ a)", "relative_intensity": 9, "raman_active": false, "kinetic_energy": "O 41%, Sn 33%, Bi 26%"}, {"frequency_cm-1": 117, "symmetry": "B3g", "relative_intensity": null, "raman_active": true, "kinetic_energy": "O 76%"}, {"frequency_cm-1": 124, "symmetry": "Ag", "relative_intensity": null, "raman_active": true, "kinetic_energy": "Bi 73%, Sn 23%"}, {"frequency_cm-1": 125, "symmetry": "B1u (∥ c)", "relative_intensity": 31, "raman_active": false, "kinetic_energy": "O 36%, Sn 32%, Bi 32%"}, {"frequency_cm-1": 126, "symmetry": "B2g", "relative_intensity": null, "raman_active": true, "kinetic_energy": "Bi 45%, Sn 31%, O 24%"}, {"frequency_cm-1": 126, "symmetry": "B1g", "relative_intensity": null, "raman_active": true, "kinetic_energy": "O 75%, Bi 21%"}, {"frequency_cm-1": 130, "symmetry": "Au", "relative_intensity": null, "raman_active": false, "kinetic_energy": "O 59%, Sn 39%"}, {"frequency_cm-1": 141, "symmetry": "B2g", "relative_intensity": null, "raman_active": true, "kinetic_energy": "O 54%, Sn 33%"}, {"frequency_cm-1": 142, "symmetry": "B1u (∥ c)", "relative_intensity": 0, "raman_active": false, "kinetic_energy": "Bi 67%, O 32%"}, {"frequency_cm-1": 142, "symmetry": "B1g", "relative_intensity": null, "raman_active": true, "kinetic_energy": "Sn 60%, O 39%"}, {"frequency_cm-1": 146, "symmetry": "B3u (∥ a)", "relative_intensity": 0, "raman_active": false, "kinetic_energy": "Bi 52%, Sn 40%"}, {"frequency_cm-1": 148, "symmetry": "Ag", "relative_intensity": null, "raman_active": true, "kinetic_energy": "O 47%, Sn 29%, Bi 24%"}, {"frequency_cm-1": 159, "symmetry": "Ag", "relative_intensity": null, "raman_active": true, "kinetic_energy": "O 67%, Bi 17%, Sn 16%"}, {"frequency_cm-1": 166, "symmetry": "B3g", "relative_intensity": null, "raman_active": true, "kinetic_energy": "Sn 64%, O 35%"}, {"frequency_cm-1": 167, "symmetry": "B2g", "relative_intensity": null, "raman_active": true, "kinetic_energy": "O 54%, Sn 25%, Bi 21%"}, {"frequency_cm-1": 174, "symmetry": "B2u (∥ b)", "relative_intensity": 79, "raman_active": false, "kinetic_energy": "O 70%, Sn 24%"}, {"frequency_cm-1": 176, "symmetry": "B1u (∥ c)", "relative_intensity": 16, "raman_active": false, "kinetic_energy": "O 52%, Bi 42%"}, {"frequency_cm-1": 200, "symmetry": "Ag", "relative_intensity": null, "raman_active": true, "kinetic_energy": "Sn 57%, O 39%"}, {"frequency_cm-1": 203, "symmetry": "B3u (∥ a)", "relative_intensity": 3, "raman_active": false, "kinetic_energy": "O 90%"}, {"frequency_cm-1": 208, "symmetry": "B3g", "relative_intensity": null, "raman_active": true, "kinetic_energy": "O 83%"}, {"frequency_cm-1": 214, "symmetry": "B2g", "relative_intensity": null, "raman_active": true, "kinetic_energy": "O 69%, Bi 26%"}, {"frequency_cm-1": 219, "symmetry": "B2u (∥ b)", "relative_intensity": 69, "raman_active": false, "kinetic_energy": "O 88%"}, {"frequency_cm-1": 220, "symmetry": "Ag", "relative_intensity": null, "raman_active": true, "kinetic_energy": "O 76%, Sn 20%"}, {"frequency_cm-1": 223, "symmetry": "B2g", "relative_intensity": null, "raman_active": true, "kinetic_energy": "O 53%, Sn 37%"}, {"frequency_cm-1": 233, "symmetry": "Au", "relative_intensity": null, "raman_active": false, "kinetic_energy": "O 94%"}, {"frequency_cm-1": 235, "symmetry": "B1g", "relative_intensity": null, "raman_active": true, "kinetic_energy": "O 71%, Sn 28%"}, {"frequency_cm-1": 238, "symmetry": "B2g", "relative_intensity": null, "raman_active": true, "kinetic_energy": "O 61%, Sn 33%"}, {"frequency_cm-1": 251, "symmetry": "B1u (∥ c)", "relative_intensity": 72, "raman_active": false, "kinetic_energy": "O 87%"}, {"frequency_cm-1": 251, "symmetry": "B3u (∥ a)", "relative_intensity": 30, "raman_active": false, "kinetic_energy": "O 86%"}, {"frequency_cm-1": 256, "symmetry": "Ag", "relative_intensity": null, "raman_active": true, "kinetic_energy": "O 83%"}, {"frequency_cm-1": 261, "symmetry": "B1u (∥ c)", "relative_intensity": 3, "raman_active": false, "kinetic_energy": "O 60%, Sn 37%"}, {"frequency_cm-1": 264, "symmetry": "Ag", "relative_intensity": null, "raman_active": true, "kinetic_energy": "O 82%"}, {"frequency_cm-1": 267, "symmetry": "B3u (∥ a)", "relative_intensity": 100, "raman_active": false, "kinetic_energy": "O 74%, Sn 22%"}, {"frequency_cm-1": 295, "symmetry": "B1u (∥ c)", "relative_intensity": 43, "raman_active": false, "kinetic_energy": "O 73%, Sn 24%", "motion": "stretches Sn–O"}, {"frequency_cm-1": 301, "symmetry": "B3u (∥ a)", "relative_intensity": 4, "raman_active": false, "kinetic_energy": "O 83%, Sn 15%", "motion": "stretches Sn–O"}, {"frequency_cm-1": 305, "symmetry": "B2g", "relative_intensity": null, "raman_active": true, "kinetic_energy": "O 93%"}, {"frequency_cm-1": 308, "symmetry": "B1g", "relative_intensity": null, "raman_active": true, "kinetic_energy": "O 99%"}, {"frequency_cm-1": 314, "symmetry": "B2u (∥ b)", "relative_intensity": 3, "raman_active": false, "kinetic_energy": "O 99%"}, {"frequency_cm-1": 324, "symmetry": "Au", "relative_intensity": null, "raman_active": false, "kinetic_energy": "O 98%"}, {"frequency_cm-1": 326, "symmetry": "B3g", "relative_intensity": null, "raman_active": true, "kinetic_energy": "O 97%"}, {"frequency_cm-1": 339, "symmetry": "B3u (∥ a)", "relative_intensity": 2, "raman_active": false, "kinetic_energy": "O 92%"}, {"frequency_cm-1": 347, "symmetry": "B2u (∥ b)", "relative_intensity": 22, "raman_active": false, "kinetic_energy": "O 98%"}, {"frequency_cm-1": 348, "symmetry": "B1g", "relative_intensity": null, "raman_active": true, "kinetic_energy": "O 99%"}, {"frequency_cm-1": 350, "symmetry": "B1u (∥ c)", "relative_intensity": 0, "raman_active": false, "kinetic_energy": "O 91%"}, {"frequency_cm-1": 350, "symmetry": "B3g", "relative_intensity": null, "raman_active": true, "kinetic_energy": "O 99%"}, {"frequency_cm-1": 351, "symmetry": "Au", "relative_intensity": null, "raman_active": false, "kinetic_energy": "O 98%"}, {"frequency_cm-1": 357, "symmetry": "Ag", "relative_intensity": null, "raman_active": true, "kinetic_energy": "O 95%"}, {"frequency_cm-1": 390, "symmetry": "B3u (∥ a)", "relative_intensity": 0, "raman_active": false, "kinetic_energy": "O 97%"}, {"frequency_cm-1": 400, "symmetry": "B2g", "relative_intensity": null, "raman_active": true, "kinetic_energy": "O 96%"}, {"frequency_cm-1": 403, "symmetry": "Ag", "relative_intensity": null, "raman_active": true, "kinetic_energy": "O 97%"}, {"frequency_cm-1": 406, "symmetry": "B1u (∥ c)", "relative_intensity": 7, "raman_active": false, "kinetic_energy": "O 99%"}, {"frequency_cm-1": 446, "symmetry": "B3u (∥ a)", "relative_intensity": 0, "raman_active": false, "kinetic_energy": "O 98%"}, {"frequency_cm-1": 471, "symmetry": "B1u (∥ c)", "relative_intensity": 62, "raman_active": false, "kinetic_energy": "O 95%"}, {"frequency_cm-1": 473, "symmetry": "B2g", "relative_intensity": null, "raman_active": true, "kinetic_energy": "O 97%", "motion": "stretches Sn–O"}, {"frequency_cm-1": 478, "symmetry": "Ag", "relative_intensity": null, "raman_active": true, "kinetic_energy": "O 98%", "motion": "stretches Sn–O"}, {"frequency_cm-1": 504, "symmetry": "B2g", "relative_intensity": null, "raman_active": true, "kinetic_energy": "O 95%", "motion": "stretches Sn–O"}, {"frequency_cm-1": 505, "symmetry": "Ag", "relative_intensity": null, "raman_active": true, "kinetic_energy": "O 96%", "motion": "stretches Sn–O"}, {"frequency_cm-1": 522, "symmetry": "B3u (∥ a)", "relative_intensity": 67, "raman_active": false, "kinetic_energy": "O 94%", "motion": "stretches Sn–O"}, {"frequency_cm-1": 540, "symmetry": "B1u (∥ c)", "relative_intensity": 1, "raman_active": false, "kinetic_energy": "O 96%", "motion": "stretches Sn–O"}, {"frequency_cm-1": 550, "symmetry": "B2g", "relative_intensity": null, "raman_active": true, "kinetic_energy": "O 97%"}, {"frequency_cm-1": 572, "symmetry": "Ag", "relative_intensity": null, "raman_active": true, "kinetic_energy": "O 93%", "motion": "stretches Sn–O"}, {"frequency_cm-1": 576, "symmetry": "B1u (∥ c)", "relative_intensity": 9, "raman_active": false, "kinetic_energy": "O 96%", "motion": "stretches Sn–O"}, {"frequency_cm-1": 586, "symmetry": "B2g", "relative_intensity": null, "raman_active": true, "kinetic_energy": "O 94%", "motion": "stretches Sn–O"}, {"frequency_cm-1": 596, "symmetry": "B3u (∥ a)", "relative_intensity": 12, "raman_active": false, "kinetic_energy": "O 91%", "motion": "stretches Sn–O"}, {"frequency_cm-1": 605, "symmetry": "B3u (∥ a)", "relative_intensity": 3, "raman_active": false, "kinetic_energy": "O 98%", "motion": "stretches Sn–O"}, {"frequency_cm-1": 610, "symmetry": "B1u (∥ c)", "relative_intensity": 2, "raman_active": false, "kinetic_energy": "O 98%", "motion": "stretches Sn–O"}, {"frequency_cm-1": 631, "symmetry": "Ag", "relative_intensity": null, "raman_active": true, "kinetic_energy": "O 97%", "motion": "stretches Sn–O"}, {"frequency_cm-1": 638, "symmetry": "B2g", "relative_intensity": null, "raman_active": true, "kinetic_energy": "O 95%", "motion": "stretches Sn–O"}, {"frequency_cm-1": 727, "symmetry": "B2u (∥ b)", "relative_intensity": 55, "raman_active": false, "kinetic_energy": "O 91%", "motion": "stretches Sn–O"}, {"frequency_cm-1": 727, "symmetry": "Au", "relative_intensity": null, "raman_active": false, "kinetic_energy": "O 91%", "motion": "stretches Sn–O"}, {"frequency_cm-1": 823, "symmetry": "B1g", "relative_intensity": null, "raman_active": true, "kinetic_energy": "O 95%", "motion": "stretches Sn–O"}, {"frequency_cm-1": 823, "symmetry": "B3g", "relative_intensity": null, "raman_active": true, "kinetic_energy": "O 95%", "motion": "stretches Sn–O"}]}}, "ground_state": {"method": "r²SCAN", "program": "dft", "energy_above_hull_meV_per_atom": 87, "magnetic_order": "none"}, "notes_on_the_results": {"notes": ["The mode at 74i cm⁻¹ would give the strongest line if its frequency were real. The second strongest line, at 267 cm⁻¹, is 100% as strong as the strongest, so a small error could make them change places. No line or strength counts as a value, since the structure is unstable.", "The Born charges, as means over directions and each element's atoms, are 4.42 for Bi, 4.43 for Sn and −2.65 for O. A line's dipole needn't follow from the mean Born charges, since their principal values run from 2.84 to 6.02 for Bi and from −3.36 to −1.36 for O.", "An imaginary frequency means that in r²SCAN the crystal would distort along that vibration. Moving the atoms along the vibration at 74i cm⁻¹ would lower the space group to Pna2_1.", "The remaining notes are on the crystal's structure and ground state.", "The ground state's band edges weren't searched for again with spin–orbit coupling, so its gap with that may be too wide."]}, "run_times": {"this_property": ["r²SCAN DFPT Γ-point phonons, permittivity and Born charges with their ground state (32 atoms, 36 k-points, further k-points of its own for the field's response): 3.2 min on 16 vCPUs (Intel Xeon 6975P-C)."]}}